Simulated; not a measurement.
{"title": "Selective deposition: a molecule's loss from a full layer of PhSH [benzenethiol] on amorphous Si₃N₄ with 4.3 NH₂ and 4.3 NH per nm², by H₂O [water]", "notation": "A star marks what is bound to the surface. Where an atom or a bond is called the face's, it may be the layer's.", "scope": "Only a few sorts of loss were searched, and “the by-product” is whatever leaves the layer. No other isomer of what leaves was searched.", "series": [{"series": "Selective deposition: a molecule's loss from a layer of PhSH [benzenethiol] on each surface, by H₂O [water]", "what_changes": "the surface"}, {"series": "Selective deposition: a molecule's loss from a layer of each inhibitor on amorphous Si₃N₄ with 4.3 NH₂ and 4.3 NH per nm², by H₂O [water]", "what_changes": "the inhibitor"}, {"series": "Selective deposition: a molecule's loss from a layer of PhSH [benzenethiol] on amorphous Si₃N₄ with 4.3 NH₂ and 4.3 NH per nm², by each co-reactant", "what_changes": "the co-reactant"}], "method": {"slab": "The slab was cut from a glass that learned NEP potentials quenched from the melt, and that r²SCAN+rVV10 relaxed to zero stress. Its lower part is held, and the cut bonds there are capped with H. The learned PET-MAD-S 1.6 annealed both the glass and the slab's top, and r²SCAN+rVV10 then chose among several forms. It carries a layer of C₆H₅S from PhSH, held by S–Si bonds, in place of some of the face's NH₂ (PhSH + NH₂* → C₆H₅S* + NH₃), with 4 in the cell, or 3.4 per nm². Learned potentials proposed that packing, and it's full by our own criterion. For each sort of loss up to three molecules were tried, from the half that the potential finds better held (or the nearest pairs, for a disulfide), and the easiest is given. A weaker one may go sooner, and the last ones later. For this record DFT relaxed all but the 39 held atoms of the slab's 141 (Si₃₁C₂₄H₄₀N₄₂S₄), in a periodic cell of 10.73 by 10.87 Å at 87° (1.16 nm²) that is 30 Å high.", "dft": "Plane-wave PAW DFT, with a cutoff of 540 eV (around which the plane waves fade out), the Γ point alone, Gaussian smearing of 0.01 eV and a dipole correction. Each gas is one molecule in a box, at the same cutoff. Structures were converged on r²SCAN+rVV10's own forces, to 0.03 eV/Å unless a doubt says otherwise, by our optimiser, in which a learned potential only chooses the next point. Each energy is then a single point with a search for lower electronic states, magnetic ones included. The values in HSE06-D3(BJ), optB88-vdW, rev-vdW-DF2 and ωB97M-V are such single points on r²SCAN+rVV10's structures, and not those methods' own minima or saddles.", "search_for_poses": "The bound state is the lowest unreacted one that the searches for reactions met, so only places near the reacting sites were tried.", "search_for_reactions": "The sorts of reaction were chosen by rule, from the molecule's groups and the face's sites. Each was searched with the potential PET-MAD (PET-MAD-S 1.6, learned from r²SCAN without spin), with D3(BJ) added, from many docked starts at a few sites of each kind, by climbing from half-made bonds and by driving them. DFT followed the likeliest paths of the likeliest sorts, going by their tops and by how firmly their products are held. A product is its own path's, and a lower one may lie at another site. A saddle has a negative curvature in DFT, and was followed down on both sides. No barrier was searched for between the gas, the bound state and a path's own start. A lower path, or another reaction altogether, may exist.", "warnings": "The optimiser's points go through the program's interface for dynamics, which can warn of a trajectory's energy whenever the search jumps to an unrelated structure. A real change of electronic state at a given structure shows against its single point, and is then listed as a doubt.", "states": "All of these are r²SCAN+rVV10's, unless a key names another method. An atom's number is its place in the cell, and a bonded neighbour is any atom within about 1.3 times the sum of the covalent radii, which at a saddle can be a mere contact. Energies count from the surface before the step, with any arriving gas far away. An imaginary wavenumber is from DFT's curvature along a direction that the optimiser's model gave, so its size is a lower limit. A slab's gap and edges are those of the whole thin slab at its k-points, surface states and underside included, so they aren't the material's own. Where a molecule has no bound empty level, its LUMO is a state of its box. The dipole is the whole cell's, and is positive where its positive end is on top. Lists of vibrations hold the other atoms still, and so can give a smaller imaginary one. Positions are those of the molecule and the atoms that hold it, with the vacuum along +z."}, "known_errors": ["This method's transition states missed our check against measurements: r²SCAN+rVV10 put 18 of 19, mostly of small molecules on silicon and metals, lower against the gas than experiments do, and was off by 0.38 eV on average (76% of their mean size, or 3.7 decades in a rate at 250 °C), and rev-vdW-DF2 by 0.30 eV (59%). A second check judged r²SCAN+rVV10's mean errors by pass marks that we fixed beforehand. Its measurements are mostly of small molecules, and its desorptions mostly of weakly bound ones, near 200 K. The 55 free-energy barriers to desorption from metals were 22% off, mostly too high, which passes, but is no better than guessing one value for all (rev-vdW-DF2 was 30% off, mostly too low, and misses). Without Au and Ag r²SCAN+rVV10's error is 32%, which would miss. The 31 on bare oxides and graphite were 18% off, which passes (rev-vdW-DF2 was 29% off, and misses). The 20 prefactors of desorption were 1.5 decades off, mostly too high, which only just passes, but is no better than guessing one value for all. The 16 free-energy barriers to a first reaction on metals were 26% off, mostly too low, which misses (rev-vdW-DF2 was 26% off, mostly too low, and misses). The 14 free-energy barriers to a layer's decomposition on metals were 51% off, mostly too high, which misses, and is no better than guessing one value for all (rev-vdW-DF2 was 50% off, and misses). The worst was four times too high, in a perfect layer that left its fragments no free site, and 3 more layers gave no value. The 10 chances that a precursor reacts at a collision were 4.2 decades off, too high in 8, which misses, and is no better than guessing one value for all (rev-vdW-DF2 was 4.0 decades off, too high in 8, and misses). About half of those references are our estimates from the dose that saturates a face, whereas the calculation is for its best site. The 12 chances that H₂ or CH₄ reacts at a collision with a metal were 1.6 decades off, too high in 12, which passes (rev-vdW-DF2 was 1.0 decades off, too high in 10, and passes). The 43 full layers' densities were 27% off, which misses. On metals the outcome was right for 42 of 43 molecules that react on heating, and 18 of 27 that leave whole, which misses. Another 5 of its slowest cases hadn't ended. No rate was checked for a precursor of Mo, Ru or Hf, on a native oxide, or for any precursor on a layer.", "Outside the rates, energies are electronic ones, extrapolated to no smearing, with no zero-point, thermal or entropy terms and no spin–orbit coupling. They hold for this slab and coverage, and the slab's size wasn't varied for this case.", "The layer is one small, perfect patch, and its neighbours' rearranging adds noise to every energy. A molecule beside a gap, a step or an earlier loss may go much sooner. One that has made further bonds to the face or to its neighbours, which this layer leaves out, may go much later.", "These are calculated steps on ideal slabs, and no forecast of whether or where a film grows, even where the methods agree. A rule that we built on such steps called 22 of 50 published cases of selective deposition rightly (44%), where always saying “no selectivity” gets 25.", "The Si₃N₄ slab isn't in its lowest form. The values here count from the slab as it was prepared, unless they say otherwise."], "doubts": ["This is one patch of 1.2 nm² of one glass, whose sites differ from each other and from other patches'. Its top has tetrahedra that share an edge, which may be unusually reactive.", "Some of these results are doubtful; see the notes after them."], "binding": {"value": {"quantity": "adsorption energy, which is negative where it binds. With its sign turned it's the barrier to desorption, if none lies in the way of adsorption", "eV": {"r²SCAN+rVV10": -0.35, "HSE06-D3(BJ)": -0.3, "optB88-vdW": -0.32, "rev-vdW-DF2": -0.29, "ωB97M-V": -0.25}, "agreement": "The slab's 5 methods with dispersion agree on the sign, and span 0.10 eV, or 29% of r²SCAN+rVV10's value."}, "held_by": "1 hydrogen bond between its O and the face's H and 1 hydrogen bond between its H and the face's S", "shortest_distances_Å": {"its O to the face's H": 1.78, "its H to the face's S": 2.18}, "states": {"the surface alone": {"bonded_neighbours_Å": {"H87": "N68 1.01", "S118": "C119 1.78, Si71 2.18"}, "bader_charges_e": {"H87": 0.42, "S118": -0.67}, "gap_eV": {"r²SCAN+rVV10": 3.53, "HSE06-D3(BJ)": 4.48}, "band_edges_from_the_vacuum_eV": {"r²SCAN+rVV10": {"highest_filled": -5.2, "lowest_empty": -1.67}, "HSE06-D3(BJ)": {"highest_filled": -5.81, "lowest_empty": -1.34}}, "dipole_e_Å": 0.06}, "the free molecule": {"bonded_neighbours_Å": {"O142": "H143 0.96, H144 0.96", "H144": "O142 0.96"}, "bader_charges_e": {"O142": -1.13, "H144": 0.57}, "homo_lumo_gap_eV": {"r²SCAN+rVV10": 7.22, "HSE06-D3(BJ)": 7.97}}, "the bound molecule": {"bonded_neighbours_Å": {"H87": "N68 1.03", "S118": "C119 1.79, Si71 2.19", "O142": "H143 0.96, H144 0.98", "H144": "O142 0.98"}, "bader_charges_e": {"H87": 0.51, "S118": -0.68, "O142": -1.2, "H144": 0.59, "sum over the atoms from the gas": -0.03}, "gap_eV": {"r²SCAN+rVV10": 3.52, "HSE06-D3(BJ)": 4.47}, "dipole_e_Å": 0.13}}, "vibrations": {"method": "r²SCAN+rVV10, harmonic, with imaginary wavenumbers written as negative", "moving_atoms": "H4O", "zero_point_energy_less_the_reactants_eV": 0.09, "wavenumbers_per_cm": [3759, 3473, 3087, 3055, 1616, 1278, 1186, 890, 774, 554, 396, 285, 203, 184, 165]}, "positions_Å": "N68 7.84 11.13 12.88; Si71 12.57 12.22 13.26; H87 8.29 10.94 13.79; S118 11.82 12.54 15.29; C119 12.75 11.62 16.52; O142 9.23 10.75 15.28; H143 8.79 11.15 16.04; H144 10.07 11.24 15.20"}, "reactions": [{"sort": "the group's replacement by the co-reactant", "equation": "C₆H₅S* + H₂O → PhSH + OH*", "reacting_bonds": {"where_the_path's_search_began": "at a Si atom bonded to three N and one S, for the second molecule that was tried", "bonds_to_form": ["H143–S106", "O142–Si64"], "bonds_to_break": ["O142–H143", "S106–Si64"]}, "outcome": "One saddle was found on the path.", "values": [{"quantity": "barrier, from the bound molecule to the highest saddle", "eV": {"r²SCAN+rVV10": 1.19, "HSE06-D3(BJ)": 1.37, "optB88-vdW": 1.13, "rev-vdW-DF2": 1.12, "ωB97M-V": 1.25}, "agreement": "The slab's 5 methods with dispersion span 0.25 eV, or 21% of r²SCAN+rVV10's value."}, {"quantity": "energy of the highest saddle, from the reactants apart", "eV": {"r²SCAN+rVV10": 0.84, "HSE06-D3(BJ)": 1.07, "optB88-vdW": 0.81, "rev-vdW-DF2": 0.83, "ωB97M-V": 1.0}, "agreement": "The slab's 5 methods with dispersion agree on the sign, and span 0.26 eV, or 31% of r²SCAN+rVV10's value."}, {"quantity": "reaction energy with all the products on the surface, from the reactants apart", "eV": {"r²SCAN+rVV10": -0.72, "HSE06-D3(BJ)": -0.5, "optB88-vdW": -0.74, "rev-vdW-DF2": -0.66, "ωB97M-V": -0.64}, "agreement": "The slab's 5 methods with dispersion agree on the sign, and span 0.24 eV, or 33% of r²SCAN+rVV10's value."}, {"quantity": "reaction energy with the by-product in the gas, from the reactants apart", "eV": {"r²SCAN+rVV10": -0.11, "HSE06-D3(BJ)": 0.19, "optB88-vdW": 0.09, "rev-vdW-DF2": -0.08, "ωB97M-V": 0.05}, "agreement": "The slab's 5 methods with dispersion disagree on the sign, and span 0.30 eV, or 273% of r²SCAN+rVV10's value."}, {"quantity": "desorption energy of the by-product, which includes the surface's relaxation afterwards, with no barrier searched for", "eV": {"r²SCAN+rVV10": 0.61, "HSE06-D3(BJ)": 0.69, "optB88-vdW": 0.83, "rev-vdW-DF2": 0.58, "ωB97M-V": 0.7}, "agreement": "The slab's 5 methods with dispersion agree on the sign, and span 0.25 eV, or 41% of r²SCAN+rVV10's value."}], "states": [{"state": "the path's start", "is": "a minimum", "energy_eV": -0.24, "lengths_Å": {"H143–S106": 2.16, "O142–Si64": 3.93, "O142–H143": 0.98, "S106–Si64": 2.18}}, {"state": "the saddle", "is": "a saddle", "energy_eV": 0.84, "lengths_Å": {"H143–S106": 1.81, "O142–Si64": 1.91, "O142–H143": 1.06, "S106–Si64": 2.75}, "angles_deg": {"O142–H143–S106": 138, "Si64–S106–H143": 56, "H143–O142–Si64": 97, "S106–Si64–O142": 68}, "imaginary_wavenumber_per_cm": 179, "bonded_neighbours_Å": {"Si64": "N65 1.69, N43 1.71, N55 1.74, O142 1.91, S106 2.75", "S106": "C107 1.76, Si64 2.75", "O142": "H144 0.97, H143 1.06, Si64 1.91", "H143": "O142 1.06"}, "bader_charges_e": {"Si64": 3.1, "S106": -0.46, "O142": -1.34, "H143": 0.57}, "gap_eV": {"r²SCAN+rVV10": 3.36, "HSE06-D3(BJ)": 4.08}, "dipole_e_Å": 0.0}, {"state": "the path's end", "is": "a minimum", "energy_eV": -0.72, "lengths_Å": {"H143–S106": 1.35, "O142–Si64": 1.66, "O142–H143": 2.11, "S106–Si64": 4.28}, "bonded_neighbours_Å": {"Si64": "O142 1.66, N65 1.68, N43 1.69, N55 1.71", "S106": "H143 1.35, C107 1.76", "O142": "H144 0.97, Si64 1.66", "H143": "S106 1.35"}, "bader_charges_e": {"Si64": 3.26, "S106": 0.06, "O142": -1.45, "H143": 0.03}, "gap_eV": {"r²SCAN+rVV10": 3.53, "HSE06-D3(BJ)": 4.26}, "dipole_e_Å": 0.0}, {"state": "the surface after the step", "is": "a minimum", "lengths_Å": {"O142–Si64": 1.65}, "bonded_neighbours_Å": {"Si64": "O142 1.65, N65 1.68, N43 1.70, N55 1.71", "O142": "H144 0.96, Si64 1.65"}, "bader_charges_e": {"Si64": 3.26, "O142": -1.45}, "gap_eV": {"r²SCAN+rVV10": 3.49, "HSE06-D3(BJ)": 4.44}, "band_edges_from_the_vacuum_eV": {"r²SCAN+rVV10": {"highest_filled": -5.17, "lowest_empty": -1.68}, "HSE06-D3(BJ)": {"highest_filled": -5.8, "lowest_empty": -1.36}}, "dipole_e_Å": 0.06}, {"state": "the leaving gas", "is": "a molecule of C₆H₆S", "lengths_Å": {"H143–S106": 1.34}, "bonded_neighbours_Å": {"S106": "H143 1.34, C107 1.76", "H143": "S106 1.34"}, "bader_charges_e": {"S106": 0.1, "H143": -0.04}, "homo_lumo_gap_eV": {"r²SCAN+rVV10": 4.36, "HSE06-D3(BJ)": 5.11}}], "vibrations_at_its_top": {"method": "r²SCAN+rVV10, harmonic, with imaginary wavenumbers written as negative", "moving_atoms": "C6H7OSSi", "zero_point_energy_less_the_reactants_eV": 0.01, "wavenumbers_per_cm": [3601, 3179, 3166, 3159, 3147, 3132, 2152, 1611, 1599, 1501, 1465, 1359, 1345, 1307, 1204, 1180, 1103, 1096, 1050, 1014, 998, 974, 949, 909, 846, 798, 748, 710, 706, 634, 628, 535, 507, 481, 448, 428, 413, 372, 300, 261, 212, 192, 113, 82, 71, 66, 41, -163]}, "positions_Å": {"the saddle": "N43 7.02 7.58 11.11; N55 8.93 8.85 12.27; Si64 7.88 7.50 12.58; N65 8.77 6.07 12.58; S106 7.82 8.46 15.16; C107 8.99 7.49 16.06; C108 8.83 6.11 16.25; C109 9.76 5.39 16.99; C110 10.84 6.03 17.58; C111 11.00 7.40 17.40; C112 10.09 8.13 16.65; H113 7.98 5.60 15.80; H114 9.64 4.32 17.10; H115 11.57 5.46 18.15; H116 11.84 7.91 17.86; H117 10.22 9.19 16.51; O142 6.42 6.79 13.59; H143 6.71 7.18 14.53; H144 6.32 5.82 13.57", "the surface after the step": "N43 7.03 7.59 11.09; N55 8.95 8.86 12.35; Si64 7.92 7.50 12.53; N65 8.74 6.03 12.50; O142 7.06 7.59 13.93; H144 6.70 6.77 14.28"}}], "rates": {"about": "Rates are by transition-state theory, from each named method's energies on r²SCAN+rVV10's structures, with a value for each temperature. The spread is the range of the methods' logarithms. rev-vdW-DF2 and optB88-vdW are close kin, so their agreement shows little. Gases are ideal, with their translation, rigid rotation, symmetry number and spin. Calculated vibrations are r²SCAN+rVV10's harmonic ones, of the whole molecule and of the surface's light atoms that it engages. A small imaginary one counts as real, and any under 50 cm⁻¹ is raised to that. Every site is taken to cover 0.2 nm², to match the calculated one, to ignore its neighbours and to trap each molecule that strikes it while it's empty. Desorption follows from that by detailed balance. “At once” marks a constant over kT/h, about 10¹³ s⁻¹, where this theory fails and no spread is given. A reaction's rate is how fast an unreacted site is converted for good, if that were its only reaction. A layer's group that leaves as a molecule counts as lost only once it's in the gas. The rate includes the wait for a molecule, so it can't exceed the collisions, and methods that all reach that limit may still differ on the barrier. Tunnelling, other conformers and a weakly bound molecule's free gliding are left out, so the spread isn't the whole error. These are single steps on an ideal face, and not rates of growth.", "celsius": [150, 250, 350, 450], "gas_pressure_Pa": 10, "log10_collisions_with_a_site_per_second": [4.8, 4.7, 4.7, 4.7], "the_whole_molecule": {"vibrations": "calculated", "entropy_of_adsorption_J_per_mol_K_at_250_C_and_1_bar": -146, "desorption": {"log10_rate_constant_per_second": {"r²SCAN+rVV10": ["at once", "at once", "at once", "at once"], "rev-vdW-DF2": ["at once", "at once", "at once", "at once"], "optB88-vdW": ["at once", "at once", "at once", "at once"], "HSE06-D3(BJ)": ["at once", "at once", "at once", "at once"], "ωB97M-V": ["at once", "at once", "at once", "at once"]}}, "log10_share_of_sites_taken_if_it_did_not_react": {"r²SCAN+rVV10": [-8.4, -9.0, -9.4, -9.7], "rev-vdW-DF2": [-9.0, -9.5, -9.8, -10.1], "optB88-vdW": [-8.6, -9.2, -9.6, -9.8], "HSE06-D3(BJ)": [-8.9, -9.5, -9.8, -10.0], "ωB97M-V": [-9.5, -9.9, -10.2, -10.3], "spread": [1.1, 0.9, 0.8, 0.6]}}, "reactions": [{"equation": "C₆H₅S* + H₂O → PhSH + OH*", "vibrations": "calculated", "over_its_transition_state_from_the_bound_molecule": {"log10_prefactor_per_second_at_250_C": 12.3, "arrhenius_activation_energy_eV_at_250_C": {"r²SCAN+rVV10": 1.1, "rev-vdW-DF2": 1.03, "optB88-vdW": 1.05, "HSE06-D3(BJ)": 1.28, "ωB97M-V": 1.17}, "log10_rate_constant_per_second": {"r²SCAN+rVV10": [-0.8, 1.7, 3.4, 4.7], "rev-vdW-DF2": [0.0, 2.4, 4.0, 5.1], "optB88-vdW": [-0.1, 2.3, 3.9, 5.0], "HSE06-D3(BJ)": [-2.9, 0.0, 2.0, 3.4], "ωB97M-V": [-1.6, 1.1, 2.9, 4.2], "spread": [2.9, 2.4, 2.0, 1.7]}}, "log10_reverse_rate_constant_per_second": {"r²SCAN+rVV10": [-7.0, -3.5, -1.1, 0.6], "rev-vdW-DF2": [-6.1, -2.8, -0.5, 1.1], "optB88-vdW": [-6.9, -3.4, -1.0, 0.7], "HSE06-D3(BJ)": [-7.1, -3.6, -1.2, 0.6], "ωB97M-V": [-8.0, -4.3, -1.8, 0.0], "spread": [1.9, 1.5, 1.3, 1.1]}, "desorption_of_its_by_product": {"log10_prefactor_per_second_at_250_C": 17.0, "arrhenius_activation_energy_eV_at_250_C": {"r²SCAN+rVV10": 0.5, "rev-vdW-DF2": 0.48, "optB88-vdW": 0.73, "HSE06-D3(BJ)": 0.58, "ωB97M-V": 0.59}, "log10_rate_constant_per_second": {"r²SCAN+rVV10": [11.0, 12.1, 12.9, "at once"], "rev-vdW-DF2": [11.3, 12.4, 13.1, "at once"], "optB88-vdW": [8.3, 10.0, 11.1, 11.8], "HSE06-D3(BJ)": [10.0, 11.4, 12.2, 12.9], "ωB97M-V": [9.9, 11.3, 12.2, 12.8], "spread": [3.0, 2.4, 2.0, null]}}, "log10_chance_that_a_colliding_molecule_reacts_before_it_leaves": {"r²SCAN+rVV10": [-13.9, -12.0, -10.7, -9.7], "rev-vdW-DF2": [-13.8, -11.9, -10.6, -9.6], "optB88-vdW": [-13.5, -11.7, -10.4, -9.5], "HSE06-D3(BJ)": [-16.6, -14.2, -12.5, -11.3], "ωB97M-V": [-15.8, -13.6, -12.0, -10.8], "spread": [3.1, 2.5, 2.1, 1.8]}, "log10_rate_per_site_per_second": {"r²SCAN+rVV10": [-9.2, -7.3, -6.0, -5.0], "rev-vdW-DF2": [-9.0, -7.1, -5.9, -4.9], "optB88-vdW": [-8.8, -7.0, -5.7, -4.8], "HSE06-D3(BJ)": [-11.9, -9.5, -7.8, -6.6], "ωB97M-V": [-11.1, -8.8, -7.3, -6.1], "spread": [3.1, 2.5, 2.1, 1.8]}}]}, "notes_on_the_results": {"doubts": ["The layer is crowded, in that its weakest molecule gains 0.4 eV less than a lone one in r²SCAN+rVV10. Any one molecule's loss can relieve that, so a fast loss may only thin the layer."]}, "run_times": ["r²SCAN+rVV10 relaxation, with the learned potential PET-MAD choosing the steps, 5 runs (131 to 144 atoms): 33 to 155 s each on 16 vCPUs (AMD EPYC, Intel Xeon).", "r²SCAN+rVV10 single point, with a search for lower electronic states, 8 runs (131 to 144 atoms): 70 to 381 s each on 16 vCPUs (AMD EPYC, Intel Xeon).", "r²SCAN+rVV10 relaxation of a molecule in the DFT code, with the learned potential PET-MAD choosing the steps, 2 runs (3 to 13 atoms): 14 to 21 s each on 8 vCPUs (AMD EPYC).", "r²SCAN+rVV10 single point of a molecule in the DFT code, with a search for lower electronic states, 2 runs (3 to 13 atoms): 15 to 34 s each on 8 vCPUs (AMD EPYC).", "search for the step's paths with the learned potential PET-MAD and D3(BJ) (144 atoms): 4,728 s on 32 vCPUs (Intel Xeon).", "r²SCAN+rVV10 search for saddles and their ends in the DFT code, with the learned potential PET-MAD choosing the steps (144 atoms): 732 s on 16 vCPUs (Intel Xeon).", "anneals by molecular dynamics, and relaxations with a learned potential, and not DFT (131 atoms): 33 s on one shared H100.", "rev-vdW-DF2 single point of a molecule in the DFT code, with a search for lower electronic states, 2 runs (3 to 13 atoms): 9 to 45 s each on 8 vCPUs (AMD EPYC).", "optB88-vdW single point of a molecule in the DFT code, with a search for lower electronic states, 2 runs (3 to 13 atoms): 16 to 45 s each on 8 vCPUs (AMD EPYC).", "HSE06-D3(BJ) single point of a molecule in the DFT code, with a search for lower electronic states, 2 runs (3 to 13 atoms): 10 to 53 s each on 8 vCPUs (AMD EPYC).", "ωB97M-V single point of a molecule in the DFT code, with a search for lower electronic states, 2 runs (3 to 13 atoms): 44 to 100 s each on 8 vCPUs (AMD EPYC).", "rev-vdW-DF2 single point, with a search for lower electronic states (141 atoms): 70 s on 16 vCPUs (Intel Xeon).", "optB88-vdW single point, with a search for lower electronic states (141 atoms): 35 s on 16 vCPUs (AMD EPYC).", "HSE06-D3(BJ) single point, with a search for lower electronic states (141 atoms): 14 s on one H100.", "ωB97M-V single point, with a search for lower electronic states (141 atoms): 29 s on one H100.", "rev-vdW-DF2 single points on 4 structures in the DFT code, with a search for lower electronic states (144 atoms): 147 s on 16 vCPUs (AMD EPYC).", "optB88-vdW single points on 4 structures in the DFT code, with a search for lower electronic states (144 atoms): 154 s on 16 vCPUs (AMD EPYC).", "HSE06-D3(BJ) single points on 4 structures in the DFT code, with a search for lower electronic states (144 atoms): 54 s on one H100.", "ωB97M-V single points on 4 structures in the DFT code, with a search for lower electronic states (144 atoms): 125 s on one H100.", "r²SCAN+rVV10 force constants by finite differences in the DFT code, 9 runs (131 to 144 atoms): 350 to 1,392 s each on 16 vCPUs (AMD EPYC, Intel Xeon).", "r²SCAN+rVV10 force constants by finite differences in the DFT code, 2 runs (3 to 13 atoms): 57 to 990 s each on 8 vCPUs (AMD EPYC, Intel Xeon)."]}